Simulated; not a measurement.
{"material": "amorphous SiO₂/largely crystalline HfO₂ with an oxide layer of 75% Zr and 25% Pm", "family": "dipole layers between amorphous silica and largely crystalline hafnia", "design": {"dopant": "Zr", "codopant": "Pm", "share": 25}, "added_cations_1e14_per_cm2": {"Pm": 1.81, "Zr": 5.44}, "method": "Learned potentials made this structure. NEP89 quenched the two films, and PET-MAD relaxed them, and then, with every mass set to 25 u, melted the middle of the stack at 5000 K, held it at 3200 K for 4.5 ps, cooled it to 1400 K in 9 ps and then to 100 K, and relaxed it. r²SCAN in our DFT code at 500 eV (PAW, Γ point, dipole correction) then relaxed it for up to 12 steps, towards 0.12 eV/Å. Atoms tagged 0 stayed where the potentials put them, and those tagged 2 moved as one body. The undoped stacks' and crystalline oxides' values were calculated beforehand in our DFT code, with the same PAW files. A threshold shift is the vacuum step of a blank, which is the same stack with a layer of HfO₂, less this stack's. The learned potential is poor for open 4f shells, so it melted La in place of Pm, and only the DFT relaxation tells the two apart. There Pm is trivalent, with its 4f electrons held in the core, so their levels are left out of the gap.", "check_against_measurements": "This method missed its check: for six elements, differences between mean shifts were 0.32 V off, where 0.25 was allowed and predicting no change gives 0.44. That supports a large change's direction, and not its size. The other quantities are unchecked. No measured shift was compared for Pm. No measured shift was compared for Zr.", "limits": "There is no silicon channel, gate metal or fixed charge, and the layer was put at the interface by hand. The potentials have no explicit long-range electrostatics. PET-MAD's energies favour large dipoles more than r²SCAN's do, so it probably exaggerates differences between layers. The slab's free faces can set its gap. The melt's height is fixed by an assumed volume for each oxide, which the added thickness mostly repeats.", "note": "This is one small glass. Its step scatters from glass to glass by 0.6 to 1.2 V, depending on the layer, so only the mean of many is a prediction. A state's shares are as our DFT code divides it among the atoms, and another division would give other shares.", "caution": "Some of these results are doubtful; see the notes after them.", "zero_of_the_shifts": "The blank only adds HfO₂ to HfO₂, which should shift nothing, yet its vacuum step lies 0.26 ± 0.05 V from that of the stack with no layer, for an unknown cause. So the zero of these shifts is unsure by about that much, and those from the blank were mostly more negative than the measured ones. This layer's mean shift is negative from the blank and positive from the stack with no layer, so the calculation doesn't show which way it moves a threshold.", "threshold_shift_of_all_cells_V": {"mean": -0.224, "standard_error": 0.069, "cells": 126, "mean_from_the_stack_with_no_layer": 0.037}, "r2SCAN": {"vacuum_step_hafnia_less_silica_eV": -1.273, "slab_gap_eV": 3.865, "highest_filled_state_shares": {"Si": 0.04, "O": 0.94, "Hf": 0.0, "Zr": 0.01, "Pm": 0.01}, "lowest_empty_state_shares": {"Si": 0.02, "O": 0.36, "Hf": 0.07, "Zr": 0.55, "Pm": 0.0}, "threshold_shift_V": -0.639, "largest_force_left_eV_per_angstrom": 1.687, "dopants": {"Pm": {"effective_coordination_number": 5.47, "oxygen_bond_angstrom": 2.381, "share_of_its_oxygens_on_Si": 0.55, "share_of_its_oxygens_on_Hf": 0.36}, "Zr": {"effective_coordination_number": 4.58, "oxygen_bond_angstrom": 2.056, "share_of_its_oxygens_on_Si": 0.57, "share_of_its_oxygens_on_Hf": 0.29}}, "Si_O_Si_bridges": 40, "oxygens_on_one_Si": 16, "O_O_bonds": 0}, "structure_from_the_learned_potentials": {"cell_angstrom": [10.5, 10.5, 29.0], "elements": "Si Si O O O O Si Si O Si Si Si O O Si O O O O O Si Si Si O Si Si O O Si Si O Si O O O O O Si Si O O O O O O O O O O O Si O Si O O O Si O O O Si O O O O O O O O Si Si O O O O O O O O Hf Hf O Hf Hf O O Hf O O Hf Hf O O O Hf O O O O O O O Hf O O Hf Hf Hf Hf O O Hf Hf O O O Hf Hf O O O O O O Hf O O Hf Hf O O O O Hf O O Hf O O O Hf O Hf O O Zr O O O Zr Zr O O O Zr O O Pm O Zr O O Pm O Zr O O", "tags": "01010001011101111101010101100000111011110001101110110101101000011001101012222211222222211221121212121111111222211221222111212212121221111122111111111111111111111111111", "positions_angstrom": [[0.085, 1.847, 6.176], [0.961, 7.991, 9.129], [5.733, 1.923, 8.839], [3.441, 0.047, 10.713], [9.48, 2.924, 5.545], [9.494, 8.159, 6.116], [8.336, 3.964, 6.172], [2.109, 6.845, 16.307], [6.788, 7.422, 5.887], [3.018, 1.638, 10.952], [6.73, 2.358, 10.014], [2.755, 2.287, 13.962], [6.843, 3.628, 5.598], [1.024, 8.475, 10.7], [4.36, 9.177, 10.899], [1.402, 1.855, 10.802], [9.27, 4.888, 14.072], [2.451, 8.332, 15.909], [8.656, 5.58, 6.068], [5.891, 6.222, 11.729], [0.212, 9.227, 6.468], [0.616, 3.283, 10.946], [4.4, 2.756, 8.444], [8.642, 7.793, 18.29], [8.275, 7.118, 6.548], [8.855, 6.986, 9.577], [0.226, 6.547, 12.49], [4.267, 8.167, 5.105], [3.259, 9.254, 5.855], [3.869, 7.798, 8.224], [1.657, 8.867, 5.744], [5.261, 3.991, 5.858], [6.412, 2.953, 15.864], [8.073, 5.753, 10.215], [7.574, 4.292, 12.326], [4.216, 2.88, 5.233], [1.714, 1.114, 14.316], [6.47, 0.325, 12.324], [6.908, 5.113, 11.118], [3.628, 2.748, 9.889], [1.594, 2.156, 5.627], [10.28, 0.24, 5.98], [2.362, 7.375, 8.651], [4.642, 8.284, 9.555], [3.934, 2.462, 15.148], [8.092, 7.309, 8.168], [8.257, 1.931, 9.583], [3.416, 2.072, 12.475], [6.318, 3.944, 10.173], [3.715, 9.208, 7.426], [4.847, 6.975, 12.764], [9.023, 8.008, 10.86], [5.203, 6.975, 5.784], [3.843, 8.004, 11.952], [8.313, 3.641, 7.753], [10.263, 8.793, 13.243], [10.381, 8.048, 11.814], [0.012, 2.103, 7.778], [10.393, 6.758, 9.081], [4.516, 6.73, 7.224], [3.172, 1.799, 5.904], [5.078, 5.465, 5.159], [3.427, 1.845, 7.515], [1.652, 4.465, 11.315], [10.214, 3.642, 9.663], [3.462, 0.288, 5.348], [4.916, 3.97, 7.471], [5.617, 0.645, 13.675], [6.39, 1.665, 11.41], [9.313, 2.744, 8.646], [8.844, 3.652, 13.063], [0.502, 9.185, 8.086], [3.045, 0.782, 18.256], [4.392, 4.258, 22.082], [1.915, 2.503, 23.84], [4.724, 6.008, 23.894], [9.974, 2.501, 23.894], [1.916, 6.006, 23.841], [0.379, 0.855, 18.15], [9.655, 5.938, 18.357], [3.281, 9.505, 22.367], [7.164, 9.507, 23.838], [5.869, 7.754, 23.468], [0.618, 4.25, 23.47], [4.392, 0.756, 22.083], [1.864, 7.756, 21.881], [0.617, 7.752, 23.468], [3.423, 7.79, 18.482], [8.136, 4.274, 18.104], [0.62, 0.751, 23.47], [8.532, 9.504, 22.367], [1.152, 6.809, 17.675], [5.786, 6.071, 19.671], [9.644, 0.752, 22.082], [4.245, 2.495, 18.704], [7.114, 7.752, 21.881], [4.455, 9.997, 16.315], [1.915, 9.503, 23.84], [3.507, 5.902, 16.489], [7.166, 6.007, 23.841], [0.555, 9.278, 19.505], [3.011, 9.556, 20.219], [6.931, 4.328, 19.726], [5.974, 8.072, 17.758], [5.729, 2.648, 20.024], [1.788, 7.702, 19.742], [1.504, 4.236, 19.845], [3.281, 6.007, 22.367], [5.867, 0.754, 23.469], [4.723, 9.504, 23.894], [7.162, 2.503, 23.839], [4.481, 9.556, 18.351], [9.518, 9.674, 18.214], [9.975, 6.002, 23.892], [1.864, 4.254, 21.884], [9.356, 5.829, 16.347], [8.531, 2.501, 22.368], [8.532, 6.002, 22.367], [4.721, 2.508, 23.895], [8.277, 9.542, 20.191], [3.016, 2.392, 20.285], [7.135, 10.082, 15.746], [9.642, 4.25, 22.083], [8.252, 2.563, 20.177], [3.282, 2.507, 22.367], [7.114, 0.754, 21.883], [0.186, 4.185, 18.323], [5.866, 4.256, 23.47], [9.597, 2.463, 18.515], [7.112, 4.256, 21.884], [8.273, 5.972, 20.138], [1.864, 0.757, 21.882], [9.643, 7.753, 22.08], [7.075, 7.832, 19.641], [0.484, 6.108, 19.995], [3.015, 5.931, 20.236], [6.926, 0.805, 19.76], [2.937, 4.118, 18.434], [4.393, 7.756, 22.08], [9.974, 9.502, 23.894], [1.654, 0.695, 19.786], [7.964, 10.428, 12.666], [4.12, 5.861, 18.539], [5.801, 9.532, 19.872], [5.584, 0.988, 18.114], [5.019, 4.432, 15.759], [9.453, 2.572, 16.496], [8.385, 2.569, 14.141], [3.911, 5.771, 13.384], [5.666, 0.947, 15.599], [1.958, 5.388, 13.038], [10.16, 9.47, 16.362], [5.294, 4.203, 17.858], [0.51, 2.433, 20.09], [6.485, 8.096, 15.668], [1.991, 3.723, 14.006], [5.79, 9.632, 11.454], [1.872, 10.428, 16.196], [8.28, 0.779, 18.273], [9.83, 6.824, 14.533], [6.455, 5.672, 15.644], [10.053, 3.112, 12.175], [9.165, 0.161, 14.436], [1.307, 6.258, 14.984], [8.314, 3.987, 15.864], [5.493, 7.781, 13.999], [8.228, 7.874, 14.844]]}, "structure_after_r2SCAN": {"cell_angstrom": [10.5, 10.5, 29.0], "elements": "Si Si O O O O Si Si O Si Si Si O O Si O O O O O Si Si Si O Si Si O O Si Si O Si O O O O O Si Si O O O O O O O O O O O Si O Si O O O Si O O O Si O O O O O O O O Si Si O O O O O O O O Hf Hf O Hf Hf O O Hf O O Hf Hf O O O Hf O O O O O O O Hf O O Hf Hf Hf Hf O O Hf Hf O O O Hf Hf O O O O O O Hf O O Hf Hf O O O O Hf O O Hf O O O Hf O Hf O O Zr O O O Zr Zr O O O Zr O O Pm O Zr O O Pm O Zr O O", "tags": "01010001011101111101010101100000111011110001101110110101101000011001101012222211222222211221121212121111111222211221222111212212121221111122111111111111111111111111111", "positions_angstrom": [[0.085, 1.847, 6.176], [0.974, 8.004, 9.11], [5.733, 1.923, 8.839], [3.476, 0.058, 10.639], [9.48, 2.924, 5.545], [9.494, 8.159, 6.116], [8.336, 3.964, 6.172], [2.337, 7.074, 16.127], [6.788, 7.422, 5.887], [2.994, 1.624, 10.892], [6.738, 2.393, 9.993], [2.66, 2.24, 13.888], [6.843, 3.628, 5.598], [1.076, 8.528, 10.651], [4.425, 9.217, 10.848], [1.381, 1.848, 10.728], [9.315, 4.976, 13.964], [2.724, 8.535, 15.652], [8.656, 5.58, 6.068], [5.96, 6.303, 11.594], [0.212, 9.227, 6.468], [0.609, 3.28, 10.919], [4.4, 2.756, 8.444], [8.999, 7.978, 18.13], [8.275, 7.118, 6.548], [8.893, 6.991, 9.555], [0.364, 6.601, 12.441], [4.267, 8.167, 5.105], [3.259, 9.254, 5.855], [3.869, 7.798, 8.224], [1.657, 8.867, 5.744], [5.261, 3.991, 5.858], [6.277, 3.222, 15.566], [8.185, 5.725, 10.208], [7.533, 4.318, 12.315], [4.216, 2.88, 5.233], [1.469, 1.238, 14.222], [6.578, 0.343, 12.225], [6.961, 5.143, 11.059], [3.623, 2.771, 9.882], [1.594, 2.156, 5.627], [10.28, 0.24, 5.98], [2.362, 7.375, 8.651], [4.662, 8.274, 9.537], [3.741, 1.964, 15.069], [8.092, 7.309, 8.168], [8.266, 1.944, 9.592], [3.342, 2.011, 12.431], [6.354, 3.989, 10.107], [3.715, 9.208, 7.426], [4.996, 7.067, 12.691], [9.082, 8.004, 10.838], [5.203, 6.975, 5.784], [3.923, 8.058, 11.942], [8.313, 3.641, 7.753], [10.355, 8.864, 13.166], [10.457, 8.089, 11.766], [0.012, 2.103, 7.778], [10.422, 6.764, 9.05], [4.516, 6.73, 7.224], [3.172, 1.799, 5.904], [5.078, 5.465, 5.159], [3.427, 1.845, 7.515], [1.663, 4.428, 11.381], [10.225, 3.678, 9.634], [3.462, 0.288, 5.348], [4.916, 3.97, 7.471], [5.669, 0.584, 13.551], [6.393, 1.728, 11.396], [9.313, 2.744, 8.646], [8.843, 3.71, 13.021], [0.502, 9.185, 8.086], [3.39, 0.942, 18.035], [4.725, 4.447, 21.871], [2.248, 2.692, 23.629], [5.057, 6.197, 23.683], [10.307, 2.69, 23.683], [2.248, 6.194, 23.629], [0.731, 1.055, 17.922], [9.944, 6.104, 18.21], [3.614, 9.694, 22.156], [7.497, 9.695, 23.627], [6.202, 7.943, 23.257], [0.951, 4.439, 23.258], [4.725, 0.945, 21.872], [2.197, 7.944, 21.67], [0.95, 7.94, 23.257], [3.706, 7.98, 18.285], [8.437, 4.443, 17.956], [0.953, 0.94, 23.258], [8.865, 9.693, 22.156], [1.407, 7.03, 17.502], [6.098, 6.307, 19.586], [9.977, 0.941, 21.871], [4.611, 2.709, 18.493], [7.447, 7.94, 21.67], [4.867, 9.955, 16.169], [2.248, 9.692, 23.629], [3.746, 6.142, 16.322], [7.499, 6.196, 23.63], [0.907, 9.484, 19.287], [3.354, 9.759, 20.02], [7.186, 4.519, 19.535], [6.311, 8.19, 17.618], [6.046, 2.799, 19.865], [2.073, 7.873, 19.538], [1.858, 4.414, 19.618], [3.614, 6.196, 22.156], [6.2, 0.943, 23.258], [5.056, 9.693, 23.682], [7.495, 2.692, 23.628], [4.781, 9.737, 18.232], [9.848, 9.851, 17.997], [10.308, 6.191, 23.68], [2.197, 4.443, 21.673], [9.588, 5.936, 16.207], [8.864, 2.69, 22.157], [8.864, 6.191, 22.155], [5.054, 2.696, 23.684], [8.61, 9.727, 20.002], [3.354, 2.589, 20.056], [7.39, 10.402, 15.564], [9.975, 4.439, 21.872], [8.574, 2.756, 19.975], [3.614, 2.695, 22.156], [7.447, 0.942, 21.671], [0.513, 4.366, 18.129], [6.199, 4.444, 23.259], [9.924, 2.642, 18.341], [7.444, 4.445, 21.673], [8.6, 6.147, 19.938], [2.197, 0.945, 21.671], [9.975, 7.942, 21.868], [7.421, 8.014, 19.467], [0.807, 6.276, 19.812], [3.343, 6.104, 20.027], [7.255, 0.992, 19.555], [3.28, 4.319, 18.19], [4.726, 7.945, 21.869], [10.307, 9.691, 23.682], [1.996, 0.894, 19.568], [8.085, 10.529, 12.544], [4.485, 6.078, 18.375], [6.139, 9.723, 19.701], [5.907, 1.181, 17.905], [5.175, 4.894, 15.401], [9.661, 2.783, 16.341], [8.408, 2.632, 14.115], [4.157, 5.811, 13.406], [5.789, 1.107, 15.398], [2.108, 5.448, 13.011], [10.431, 9.712, 16.151], [5.694, 4.44, 17.817], [0.847, 2.612, 19.891], [6.621, 8.447, 15.551], [2.255, 3.796, 14.028], [5.88, 9.672, 11.325], [2.157, 10.608, 16.054], [8.624, 0.955, 18.095], [9.939, 6.954, 14.462], [6.669, 5.951, 15.582], [10.018, 3.095, 12.12], [9.4, 0.315, 14.277], [1.492, 6.397, 14.851], [8.44, 4.124, 15.795], [5.713, 7.873, 13.869], [8.384, 8.038, 14.825]]}, "notes_on_the_results": {"known_limit": "Where our DFT code holds a lanthanide's 4f shell in the core, it uses pslibrary's PAW files with an added f projector. That projector was set by agreement with VASP, so a repeat in VASP isn't wholly independent. "}, "run_times": ["melt and quench of 2 cells with the learned potential PET-MAD, 64 runs (167 atoms): 2,367 to 5,759 s each on 4 vCPUs (AMD EPYC, Intel Xeon).", "r²SCAN relaxation in our DFT code, 127 runs (167 atoms): 127 to 958 s each on 16 vCPUs (AMD EPYC, Intel Xeon).", "HSE06 single point in our DFT code, 4 runs (167 atoms): 510 to 1,216 s each on 16 vCPUs (AMD EPYC, Intel Xeon)."]}